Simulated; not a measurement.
{"formula": "SrFeIrO6", "space_group": "P312", "property": "electric field gradients and quadrupole couplings", "method": {"name": "r²SCAN+U (U = 2.5 eV on Fe)", "program": "our DFT code", "known_error": "In our tests on 74 crystals, none a known magnet or with a U, 83 quadrupole couplings lay typically 10% from the measured ones, but small ones can be far off, and in four salts with nearly degenerate d orbitals Fe's Mössbauer splittings were mostly 1.6 to 3 times too large."}, "notes": ["The gradients are for atoms at rest. Vzz is the tensor's principal value of largest size. A coupling is the size of eQVzz/h, for the isotope's tabulated quadrupole moment Q (Stone, IAEA, INDC(NDS)-0833, 2021). The gradients are calculated with harder PAW data than usual, which can change the gradients at elements other than Ir by about a tenth.", "Spin–orbit coupling is left out, which can move the gradients at and beside Ir. In our tests it moved some heavy elements' by next to nothing, and Bi's in Bi₂Se₃ by over half.", "The gradient at Ir is less sure than the known error says. In our repeats of gradients over 0.3 × 10²¹ V/m² that passed our other checks, our DFT code's and VASP's sizes differed by over a quarter at 17 of 48 sites of Ni and 12 of 44 of Ir, against 4% of all others.", "The remaining notes are on the crystal's structure and ground state.", "With spin–orbit coupling a gap in r²SCAN+U is usually too narrow, so it needn't be nearer the real one than the gap without.", "The magnetic orders were compared without spin–orbit coupling, which is strong on Ir, and can change which is lowest.", "r²SCAN+U can choose the wrong magnetic order, or give one to a crystal that really has none."], "caution": "Some of these results are doubtful; see the notes after them.", "values": {"sites": {"Sr": {"Vzz_1e21_V_per_m2": -5.78, "asymmetry": 0.13, "isotope": "87Sr", "quadrupole_coupling_size_MHz": 42.6, "highest_NQR_line_MHz": 7.1}, "Fe": {"Vzz_1e21_V_per_m2": -1.36, "asymmetry": 0.87}, "O": {"Vzz_1e21_V_per_m2": 6.35, "asymmetry": 0.2, "isotope": "17O", "quadrupole_coupling_size_MHz": 3.93, "highest_NQR_line_MHz": 1.17}}}, "structure": {"cell": {"a": 5.121, "c": 5.391}, "sites": [["Sr", "1a", 0, 0, 0], ["Fe", "1d", "1/3", "2/3", 0.5], ["Ir", "1f", "2/3", "1/3", 0.5], ["O", "6l", 0.3757, 0.0045, 0.6978]], "relaxed_in": "r²SCAN+U (U = 2.5 eV on Fe)", "starting_structure": "a calculated one from the Alexandria database"}, "ground_state": {"method": "r²SCAN+U", "program": "our DFT code", "energy_above_hull_meV_per_atom": 46, "magnetic_order": "antiferromagnetic", "kind_of_order_is_decided_in_this_method": false}, "notes_on_the_results": {"notes": ["By Löwdin's projections, Ir's d orbitals hold 6.53 electrons, and dxy + dx²−y² − (dxz + dyz)/2 − dz² is +0.06, with z along the axis of Vzz. These counts move charge from anions to cations, so they compare only between sites with like neighbours, and to about 0.03 electron. A positive imbalance makes Vzz more positive, but uneven p orbitals, which aren't counted, often outweigh it.", "The gradients are those of the magnetic state, whose order, uneven filling of the orbitals or slight distortion can give a site a gradient or an asymmetry that the structure's symmetry forbids. Where it makes a site's atoms differ, the largest is given. Vzz runs from −6.32 to +6.35 at O. An NQR line leaves out the hyperfine field of that order, which would split it.", "Where the asymmetry is near 1, Vzz's sign and axis say little.", "The remaining notes are on the crystal's structure and ground state.", "The magnetic order is undecided, since the states that were compared may fill their orbitals differently.", "In its magnetic order, a distortion strains the crystal by up to 2.0% and shifts atoms by up to 0.09 Å, which is averaged out in the structure that is given.", "The electrons with a U may settle in several states, and this is the lowest that a search found in this cell.", "The crystal has moments on Ir, which has no U, and in our tests on such compounds the gap in r²SCAN+U was typically a third of HSE06's."]}, "run_times": {"this_property": ["Our DFT code, r²SCAN+U single point with electric field gradients (18 atoms, 150 k-points, spin-polarised, 800 eV cutoff): 55 s on 16 vCPUs (AMD EPYC).", "Our DFT code, r²SCAN+U single point (18 atoms, 150 k-points, spin-polarised): 34 s on 16 vCPUs (AMD EPYC).", "Together these used 24 vCPU-minutes."]}}